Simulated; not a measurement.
{"formula": "C4H2Ag2O4", "space_group": "P2_1/c", "property": "orbital make-up of the electronic states", "method": {"name": "r²SCAN+rVV10, with Löwdin's projections of the states", "program": "our DFT code", "known_error": "In our tests on 61 crystals, our DFT code and VASP agreed within 0.05 eV on a centre and 1 point on a share nine times in ten, but another choice of orbitals often changes a share by 10 to 60% of itself, and typically moves a centre by 0.1 eV, or by 0.3 for an early metal's d and 0.7 for a metal's p."}, "notes": ["Our DFT code projects the states on free atoms' orbitals, made orthogonal by Löwdin's method, and our own script averages over energy, so counts and shares are approximate.", "A shell's centre is the mean energy of the middle 80% of its filled states, over all its element's atoms, and its marks are the means around their 10% and 90% points. Its count includes its share of the bonds, so a formally empty shell has one too.", "What a shell has below the lowest energy that is counted, as in the 2s bands of N, O and F, is left out, so its count can be short.", "Energies are from the valence-band top, and states are counted down to −12 eV. A shell may have gaps between its marks, so its centre is a mean and needn't be a level. Weight in a distant band can pull a mark far out, and the centre too.", "The shares of the highest filled and the lowest empty state are means over any states that are degenerate with them. Those within 0.3 eV can differ, since a flatter band nearby can outweigh that state.", "The rest of the states lies in shells that aren't named, such as most elements' outer s, or in no orbital, as between the atoms. Most metals' empty p shells aren't projected on, so their neighbours' counts and shares take in part of that weight.", "The remaining notes are on the crystal's structure and ground state.", "r²SCAN+rVV10 puts Cu's and Ag's filled d levels too high, so such a compound's gap is typically 0.8 to 1.5 eV too narrow, and can close."], "values": {"filled_shells": {"Ag 4d": {"electrons_per_atom": 9.8, "centre_eV": -2.32, "lower_mark_eV": -3.9, "upper_mark_eV": -0.9}, "H 1s": {"electrons_per_atom": 0.6, "centre_eV": -6.41, "lower_mark_eV": -8.7, "upper_mark_eV": -3.4}, "C 2p": {"electrons_per_atom": 2.2, "centre_eV": -5.89, "lower_mark_eV": -9.0, "upper_mark_eV": -2.1}, "O 2p": {"electrons_per_atom": 4.7, "centre_eV": -4.15, "lower_mark_eV": -7.8, "upper_mark_eV": -1.1}}, "shares_within_0.3_eV_of_the_valence_band_top_percent": {"Ag 4d": 49, "O 2p": 35, "C 2p": 10, "the rest": 5}, "shares_within_0.3_eV_of_the_conduction_band_bottom_percent": {"C 2p": 63, "O 2p": 19, "Ag 4d": 7, "H 1s": 1, "the rest": 10}, "shares_of_the_highest_filled_state_percent": {"Ag 4d": 48, "O 2p": 34, "C 2p": 14, "the rest": 4}, "shares_of_the_lowest_empty_state_percent": {"C 2p": 62, "O 2p": 18, "Ag 4d": 7, "H 1s": 1, "the rest": 12}}, "structure": {"cell": {"a": 5.207, "b": 9.065, "c": 11.188, "beta": 103.1}, "sites": [["Ag", "4e", 0.015, 0.1718, 0.4932], ["Ag", "4e", 0.426, 0.1316, 0.1096], ["H", "4e", 0.0238, 0.6864, 0.3004], ["H", "4e", 0.3888, 0.1973, 0.3496], ["C", "4e", 0.0121, 0.0455, 0.8561], ["C", "4e", 0.0988, 0.0881, 0.2155], ["C", "4e", 0.326, 0.0924, 0.3047], ["C", "4e", 0.4863, 0.5375, 0.8605], ["O", "4e", 0.1386, 0.6528, 0.6386], ["O", "4e", 0.2518, 0.0379, 0.9129], ["O", "4e", 0.2682, 0.0302, 0.6337], ["O", "4e", 0.3732, 0.6403, 0.904]], "relaxed_in": "r²SCAN+rVV10", "starting_structure": "a measured one from the Crystallography Open Database"}, "ground_state": {"method": "r²SCAN+rVV10", "program": "our DFT code", "energy_above_hull_meV_per_atom": 265, "magnetic_order": "none"}, "run_times": {"this_property": ["Our DFT code, r²SCAN+rVV10 single point with density of states (48 atoms, 45 k-points, 330-point k-mesh for the density of states): 74 s on 16 vCPUs (AMD EPYC)."]}}